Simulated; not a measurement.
{"formula": "Cu3(C7H10N2)2(C2O4)3·4H2O", "space_group": "P-1", "property": "a calculation that gave no result", "of": {"calculation": "magnetocrystalline anisotropy", "settings": {"functional": "r2SCAN", "self-consistent": false}}, "method": {"name": "magnetocrystalline anisotropy, for the crystal as relaxed in r²SCAN+rVV10", "program": "dft"}, "notes": ["The remaining notes are on the crystal's structure and ground state.", "r²SCAN binds monovalent Cu in oxides too weakly against divalent Cu and the metal, by about 0.1 eV for each Cu atom in our test against measurement. So it makes Cu₂O unstable against CuO and Cu, though the real one is stable.", "Without a U, the gap in r²SCAN+rVV10 of a compound with moments on an open d shell can be several times too narrow.", "r²SCAN+rVV10 can choose the wrong magnetic order, or give one to a crystal that really has none."], "caution": "The crystal's structure or ground state is in some doubt; see the notes after the results.", "structure": {"cell": {"a": 7.559, "b": 8.784, "c": 10.204, "alpha": 98.8, "beta": 90.23, "gamma": 100.88}, "sites": [["N", "2i", 0.0003, 0.5928, 0.314], ["N", "2i", 0.3706, 0.7645, 0.3137], ["H", "2i", 0.0278, 0.1874, 0.7319], ["H", "2i", 0.0627, 0.452, 0.7764], ["H", "2i", 0.0695, 0.4757, 0.6237], ["H", "2i", 0.1003, 0.9536, 0.5026], ["H", "2i", 0.1501, 0.2441, 0.5939], ["H", "2i", 0.1536, 0.7737, 0.5251], ["H", "2i", 0.265, 0.0373, 0.8136], ["H", "2i", 0.2802, 0.5375, 0.9549], ["H", "2i", 0.2848, 0.7941, 0.966], ["H", "2i", 0.3192, 0.1339, 0.4172], ["H", "2i", 0.3752, 0.9336, 0.0724], ["H", "2i", 0.3685, 0.5785, 0.8216], ["H", "2i", 0.3947, 0.8103, 0.7041], ["H", "2i", 0.4276, 0.3074, 0.8021], ["Cu", "1a", 0, 0, 0], ["Cu", "2i", 0.2484, 0.5449, 0.3152], ["C", "2i", 0.0225, 0.2438, 0.6443], ["C", "2i", 0.1034, 0.2328, 0.2053], ["C", "2i", 0.1328, 0.8456, 0.45], ["C", "2i", 0.1667, 0.3012, 0.0783], ["C", "2i", 0.3011, 0.8849, 0.3764], ["C", "2i", 0.3873, 0.0554, 0.7598], ["C", "2i", 0.3817, 0.0396, 0.3693], ["C", "2i", 0.444, 0.524, 0.5612], ["C", "2i", 0.4607, 0.9299, 0.6989], ["C", "2i", 0.4771, 0.2062, 0.753], ["O", "2i", 0.0295, 0.0899, 0.1887], ["O", "2i", 0.1312, 0.2071, 0.9708], ["O", "2i", 0.1292, 0.3199, 0.3155], ["O", "2i", 0.2465, 0.4405, 0.0908], ["O", "2i", 0.2764, 0.6015, 0.8842], ["O", "2i", 0.2764, 0.9007, 0.0081], ["O", "2i", 0.2971, 0.5613, 0.5405], ["O", "2i", 0.4883, 0.4777, 0.3253]], "relaxed_in": "r²SCAN+rVV10", "starting_structure": "a measured one from the Crystallography Open Database"}, "ground_state": {"method": "r²SCAN+rVV10", "program": "dft", "energy_above_hull_meV_per_atom": 167, "magnetic_order": "ferrimagnetic", "kind_of_order_is_decided_in_this_method": false}, "notes_on_the_results": {"notes": ["The anisotropy is not settled, since second variation couldn't be solved, and self-consistent runs alone aren't made for an order of so low a symmetry. The finest k-mesh has 18 points, with a smearing of 0.05 eV.", "The remaining notes are on the crystal's structure and ground state.", "The magnetic order is undecided, since the lowest states are too close to rank with confidence."]}, "run_times": {"this_calculation": ["r²SCAN single point with force-theorem magnetic anisotropy, stopped by an error (71 atoms, 18 k-points, spin-polarised): 2.4 min on 16 vCPUs (AMD EPYC).", "r²SCAN single point (71 atoms, 18 k-points, spin-polarised): 57 s on 16 vCPUs (AMD EPYC).", "pymatgen, Ewald sums of magnetic dipoles: 1 s on 4 vCPUs (AMD EPYC).", "Together these used 53 vCPU-minutes."]}}